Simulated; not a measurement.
{"formula": "Ba5Te4Se", "space_group": "Immm", "property": "electronic permittivity and Born charges", "method": {"name": "HSE06 perturbation theory, with the ions held, on the structure from r²SCAN+rVV10", "program": "dft", "known_error": "In our tests of HSE06 on 19 crystals without moments, the electronic permittivity was typically 2% from the measured one, and at worst 35% too low."}, "notes": ["The indices and the reflectance, at normal incidence, hold well below the gap and above the vibrations, and the polarisability is by Clausius and Mossotti's relation. A single permittivity is a mean over directions, and the single index and the reflectance follow from the mean electronic permittivity. The principal indices are listed lowest first, and the birefringence is their spread.", "Tensors have x along a and y in the plane of a and b, and a Born tensor is that of the atom at its site's listed position, with a row for each direction of the field. An element's sites are numbered in the structure's order.", "The structure's stability wasn't tested in HSE06.", "The values leave out spin–orbit coupling.", "The remaining notes are on the crystal's structure and ground state.", "The gap in r²SCAN+rVV10 is typically 20 to 30% too narrow, by our tests.", "With spin–orbit coupling a gap in r²SCAN+rVV10 is usually too narrow, so it needn't be nearer the real one than the gap without."], "caution": "Some of these results are doubtful; see the notes after them.", "structure": {"cell": {"a": 4.894, "b": 6.948, "c": 24.544}, "sites": [["Ba", "2a", 0, 0, 0], ["Ba", "4i", 0, 0, 0.2014], ["Ba", "4i", 0, 0, 0.4066], ["Te", "4j", 0.5, 0, 0.0997], ["Te", "4j", 0.5, 0, 0.3032], ["Se", "2d", 0.5, 0, 0.5]], "relaxed_in": "r²SCAN+rVV10", "starting_structure": "a calculated one from the Alexandria database"}, "values": {"electronic_permittivity": 5.15, "refractive_index": 2.27, "principal_refractive_indices": [2.267, 2.269, 2.27], "birefringence": 0.003, "reflectance_below_the_gap": 0.151, "electronic_polarisability_Å3_per_formula_unit": 57.8, "electronic_permittivity_tensor": [[5.15, 0, 0], [0, 5.14, 0], [0, 0, 5.15]], "born_charges_e": [{"site": "Ba1", "mean": 2.54, "tensor": [[2.57, 0, 0], [0, 2.4, 0], [0, 0, 2.64]]}, {"site": "Ba2", "mean": 2.5, "tensor": [[2.48, 0, 0], [0, 2.54, 0], [0, 0, 2.49]]}, {"site": "Ba3", "mean": 2.54, "tensor": [[2.55, 0, 0], [0, 2.54, 0], [0, 0, 2.53]]}, {"site": "Te1", "mean": -2.49, "tensor": [[-2.48, 0, 0], [0, -2.46, 0], [0, 0, -2.53]]}, {"site": "Te2", "mean": -2.49, "tensor": [[-2.47, 0, 0], [0, -2.54, 0], [0, 0, -2.47]]}, {"site": "Se", "mean": -2.66, "tensor": [[-2.72, 0, 0], [0, -2.57, 0], [0, 0, -2.68]]}]}, "ground_state": {"method": "r²SCAN+rVV10", "program": "dft", "energy_above_hull_meV_per_atom": 12, "magnetic_order": "none"}, "notes_on_the_results": {"notes": ["Those differ slightly, which adds to the error of any difference between the runs, and can by itself fail a check.", "The field's k-mesh was a little too coarse. So HSE06's response is corrected by two thirds of the change that r²SCAN shows from that mesh to a converged one, since HSE06's electronic permittivity changed by about that share in our tests. Uncorrected, the mean electronic permittivity is 5.02."]}, "run_times": {"this_property": ["HSE06 single point (10 atoms, 15 k-points): 17 s on 16 vCPUs (Intel Xeon).", "HSE06 DFPT permittivity and Born charges with their ground state (10 atoms, 15 k-points): 7.2 min on 32 vCPUs (Intel Xeon).", "r²SCAN DFPT permittivity and Born charges with their ground state (10 atoms, 15 k-points): 5.8 min on 4 vCPUs (Intel Xeon).", "r²SCAN DFPT permittivity and Born charges with their ground state (10 atoms, 40 k-points, further k-points of its own for the field's response): 50 s on 16 vCPUs (AMD EPYC).", "Together these used 4.5 vCPU-hours."]}}